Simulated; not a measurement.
{"formula": "Sr2FeVO6", "space_group": "P4/mmm", "property": "band gap", "method": {"name": "HSE06, without phonons or spin–orbit coupling", "program": "dft", "known_error": "In our tests HSE06 left no gap in two magnets that are measured to have one of about 1 eV or more."}, "notes": ["The calculation keeps the crystal's symmetry, so it could miss a gap that needs orbitals or charges to order, or atoms to pair.", "The remaining notes are on the crystal's structure and ground state.", "r²SCAN+U can choose the wrong magnetic order, or give one to a crystal that really has none."], "caution": "The crystal's structure or ground state is in some doubt; see the notes after the results.", "structure": {"cell": {"a": 3.863, "c": 7.803}, "sites": [["Sr", "2g", 0, 0, 0.2381], ["Fe", "1c", 0.5, 0.5, 0], ["V", "1d", 0.5, 0.5, 0.5], ["O", "2e", 0, 0.5, 0.5], ["O", "2f", 0, 0.5, 0], ["O", "2h", 0.5, 0.5, 0.2679]], "relaxed_in": "r²SCAN+U (U = 2.5 eV on Fe and 1 eV on V)", "starting_structure": "a calculated one from the Alexandria database"}, "values": {"band_gap_eV": 0.0, "sizes_of_the_largest_moments_within_atomic_spheres_μB": {"Fe": 3.88}}, "ground_state": {"method": "r²SCAN+U", "program": "dft", "energy_above_hull_meV_per_atom": 96, "band_gap_eV": 0.0, "magnetic_order": "antiferromagnetic"}, "notes_on_the_results": {"notes": ["The remaining notes are on the crystal's structure and ground state.", "The crystal comes out as a metal with its U, which suits insulators: a U favours moments, and an order of charges or orbitals that would open a gap can be missed."]}, "run_times": {"this_property": ["HSE06 single point, 2 runs (20 atoms, 64 k-points, spin-polarised): 25 to 36 s each on 16 vCPUs (AMD EPYC).", "PBEsol+U single point, 2 runs (20 atoms, 18 k-points, spin-polarised): 6 to 8 s each on 4 vCPUs (AMD EPYC).", "PBEsol+U search for the lowest filling of the orbitals (20 atoms, 18 k-points, spin-polarised, light settings): 69 s on 4 vCPUs (AMD EPYC).", "Together these used 22 vCPU-minutes."]}}